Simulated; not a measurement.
{"subject": "Diffusion of S along the Σ9 (111)/(-1-15)[1-10] asymmetric tilt boundary of Cu (fcc)", "series": ["Solutes and the host's own atoms diffusing along the Σ9 (111)/(-1-15)[1-10] asymmetric tilt boundary of Cu (fcc), in which the moving element changes", "Diffusion of S along grain boundaries of Cu (fcc), in which the boundary changes", "Diffusion of S along the Σ9 (111)/(-1-15)[1-10] asymmetric tilt boundary of metals, in which the host changes"], "method": "Plane-wave PAW r²SCAN, at a cutoff of 450 eV, with no spin–orbit coupling, zero-point energy, tunnelling or entropy. The periodic cell has 216 sites and one defect, 7.6 Å from its images. Its size is fixed, as are the atoms at its second boundary, 13.3 Å away on one side and 11.8 Å on the other side. The perfect crystal's cell has 108 sites, and meshes that are about as dense. A learned potential proposed the defect's forms and the hops between them, some of several atoms at once, within about 4.5 Å of the boundary. An optimiser of ours then relaxed on r²SCAN's forces the forms that might be lowest, and the forms and saddles of the lowest routes, aiming at 0.03 eV/Å, on 3 k-points and with a Gaussian smearing of 0.25 eV. Those runs had no spin. It passed by those of the host's hops that the potential, corrected by the case's DFT results, put about 0.3 eV or more under their route's top. For some lesser hop it found only a path that stays under the route's top, and no saddle. Hops in which atoms pass from site to site in a ring round the cell were left out. Each relaxed hop was traced from end to end, in steps that move no atom by more than about 1 Å, so a short one may have no points but its ends and its top. No frequencies were calculated. Each energy is a single point on 24 k-points, with a search for lower electronic states, extrapolated from a smearing of 0.15 eV. There the program solves a few k-points and interpolates to the rest, and the search's trials take a coarser mesh. The other methods are such single points on r²SCAN's deciding structures, on 24 k-points, scaled to their own volume of Cu: PBEsol (360 eV, lengths × 0.9964) and RPBE (360 eV, lengths × 1.0269). Lengths, charges and moments are r²SCAN's. A route is a chain of hops that carries S on without end, at least partly along the named direction, and its migration barrier is its highest point over that defect's lowest form. A guest and its vacancy or extra atom travel together, within about half the cell's width, so routes on which they part are left out. Each activation energy counts from the lowest state in its own cell, so where the boundary binds the mover it can have a higher one than the crystal and still carry more. An activation energy adds the cost of forming that defect from the lowest state of S in the same cell, with the host's atoms taken from or given to the perfect crystal.", "known_errors": "In random cases without a gap, a second search, twice as hard and on another potential, changed the easiest direction's value by 0.03 eV on average (2% of the mean value), and by over 0.1 eV in 4 of 32, and the other direction's by 0.02 eV on average (1% of the mean value), and by over 0.1 eV in 3 of 32. In tests, mostly of metals' grain boundaries, a new search in a cell of about twice the area changed the easiest direction's value by 0.15 eV on average (8% of the mean value), and by over 0.1 eV in 7 of 12, and the other direction's by 0.13 eV on average (6% of the mean value), and by over 0.1 eV in 3 of 11. One ordered boundary or interface at 0 K isn't a real one, which is more disordered and has many routes.", "lab_check": "This sort missed its lab check, of activation energies in metals. Differences between guests in one metal were off by 0.41 eV, or 148% of their measured size. Differences between metals' self-diffusion were off by 0.50 eV, or 54% of their measured size. Most guests' measurements are of the triple product, which includes segregation, and were compared with the route's top over the guest in the perfect crystal. The median of three of our higher-energy boundaries stood for a polycrystal. Each was taken in its easiest direction, though a real polycrystal needs the harder ones too.", "clean_boundary": {"method": "r²SCAN", "crystal": "fcc", "sigma": 9, "disorientation_deg": 38.94, "energy_J_m2": 0.731, "excess_volume_A": 0.14, "work_of_separation_J_m2": 2.71, "roomiest_hole_radius_A": 1.91, "roomiest_hole_radius_in_the_bulk_A": 1.79, "repeat_in_coincidence_cells": 2, "found_by": "A search of 11,649 trials on interatomic potentials, ranked by the learned PET-MAD, varied the grains' slide, the boundary's number of atoms and its repeat, at the crystal's composition. r²SCAN relaxed the lowest candidates, and this is the lowest of those that ended soundly, or the simplest that ties with it. Another form lies within 3% of its energy. A candidate whose thin grains transformed to their middles fell lower, so this form is metastable in this cell."}, "doubts": ["Some of these results are doubtful; see the notes after them."], "in_the_perfect_crystal": [{"defect": "S on a site", "searched": {"PET-MAD": {"starts": 5, "forms": 1}, "r²SCAN": {"forms": 1}}, "forms": [{"form": "A", "S": {"neighbours_A": {"Cu": [2.55, 2.55, 2.55, 2.56, 2.56, 2.56, 2.56, 2.56, 2.57, 2.57, 2.57, 2.57]}, "next_atom_beyond_those_A": 3.59, "Voronoi_volume_A3": 11.9, "from_the_nearest_Cu_site_A": 0.01, "Bader_charge_e": -0.75}, "over_the_lowest_form_eV": {"r²SCAN": 0.0}}], "lowest_form_over_the_lowest_state_of_S_here_eV": {"r²SCAN": 0.0, "PBEsol": 0.0, "RPBE": 0.0}}, {"defect": "S in place of Cu, with one Cu vacancy", "searched": {"PET-MAD": {"starts": 20, "forms": 5, "paths": 9}, "r²SCAN": {"forms": 1, "paths": 2}}, "forms": [{"form": "A", "S": {"neighbours_A": {"Cu": [2.4, 2.4, 2.41, 2.41, 2.55, 2.58, 2.7, 2.71, 2.72, 2.72, 2.81]}, "next_atom_beyond_those_A": 3.39, "Voronoi_volume_A3": 13.1, "from_the_nearest_Cu_site_A": 0.29, "Bader_charge_e": -0.74}, "emptiest_Cu_site_before_it_was_emptied": {"neighbours_A": {"Cu": [2.53, 2.53, 2.53, 2.53, 2.53, 2.53, 2.53, 2.53, 2.53, 2.53, 2.53, 2.53]}, "next_atom_beyond_those_A": 3.58, "Voronoi_volume_A3": 11.4}, "nearest_atom_to_that_site_now_A": 2.24, "S_to_that_A": 2.24, "over_the_lowest_form_eV": {"r²SCAN": 0.0}}], "lowest_form_over_the_lowest_state_of_S_here_eV": {"r²SCAN": 0.73, "PBEsol": 0.87, "RPBE": 0.64}, "main_hops": [{"hop": 1, "between_forms": ["A", "A"], "atoms_that_move_A": [["S", 1.96]], "S_at_the_top": {"neighbours_A": {"Cu": [2.25, 2.26, 2.29, 2.29]}, "next_atom_beyond_those_A": 2.73, "Voronoi_volume_A3": 14.4, "Bader_charge_e": -0.71}, "top_over_its_two_ends_eV": {"r²SCAN": [0.2, 0.2]}, "top_over_the_lowest_form_eV": {"r²SCAN": 0.2}}, {"hop": 2, "between_forms": ["A", "A"], "atoms_that_move_A": [["Cu", 2.5]], "Cu_at_the_top": {"neighbours_A": {"S": [2.25], "Cu": [2.34, 2.36, 2.36, 2.75, 2.75, 2.75, 2.76]}, "next_atom_beyond_those_A": 3.29, "Voronoi_volume_A3": 14.5, "Bader_charge_e": 0.2}, "top_over_its_two_ends_eV": {"r²SCAN": [0.74, 0.74]}, "top_over_the_lowest_form_eV": {"r²SCAN": 0.74}}], "lowest_route_in_any_direction": {"hops_in_a_repeat": 4, "repeat_A": 2.53, "highest_hop": 2, "migration_barrier_eV": {"r²SCAN": 0.74, "PBEsol": 0.74, "RPBE": 0.64}}}, {"defect": "S as an interstitial, or on a site beside an interstitial Cu atom", "not_calculated": "The learned potential put this defect's forms, and any routes that it found, over 1 eV above another's."}], "at_the_boundary": [{"defect": "S on a site", "searched": {"PET-MAD": {"starts": 42, "forms": 26}, "r²SCAN": {"forms": 3}}, "forms": [{"form": "A", "S": {"height_A": 0.38, "neighbours_A": {"Cu": [2.37, 2.37, 2.41, 2.41, 2.41, 2.42, 2.57, 2.58, 2.67, 2.68]}, "next_atom_beyond_those_A": 3.11, "Voronoi_volume_A3": 11.8, "from_the_nearest_Cu_site_A": 0.13, "Bader_charge_e": -0.77}, "over_the_lowest_form_eV": {"r²SCAN": 0.0}}], "lowest_form_over_the_lowest_state_of_S_here_eV": {"r²SCAN": 0.0, "PBEsol": 0.0, "RPBE": 0.0}}, {"defect": "S in place of Cu, with one Cu vacancy", "searched": {"PET-MAD": {"starts": 292, "forms": 335, "paths": 786}, "r²SCAN": {"forms": 33, "paths": 33, "further_tops_looked_at": 30}}, "forms": [{"form": "A", "S": {"height_A": 0.36, "neighbours_A": {"Cu": [2.3, 2.3, 2.31, 2.41, 2.42, 2.43, 2.62, 2.63, 2.66]}, "next_atom_beyond_those_A": 3.12, "Voronoi_volume_A3": 12.0, "from_the_nearest_Cu_site_A": 0.12, "Bader_charge_e": -0.79}, "emptiest_Cu_site_before_it_was_emptied": {"height_A": 0.35, "neighbours_A": {"Cu": [2.41, 2.41, 2.42, 2.42, 2.47, 2.47, 2.52, 2.53, 2.53, 2.53]}, "next_atom_beyond_those_A": 3.04, "Voronoi_volume_A3": 11.6}, "nearest_atom_to_that_site_now_A": 2.26, "S_to_that_A": 2.44, "over_the_lowest_form_eV": {"r²SCAN": 0.0}}, {"form": "B", "S": {"height_A": 0.3, "neighbours_A": {"Cu": [2.3, 2.3, 2.32, 2.4, 2.41, 2.42, 2.42, 2.43, 2.71]}, "next_atom_beyond_those_A": 3.26, "Voronoi_volume_A3": 11.6, "from_the_nearest_Cu_site_A": 0.17, "Bader_charge_e": -0.79}, "emptiest_Cu_site_before_it_was_emptied": {"height_A": 0.35, "neighbours_A": {"Cu": [2.41, 2.41, 2.42, 2.42, 2.47, 2.47, 2.52, 2.53, 2.53, 2.53]}, "next_atom_beyond_those_A": 3.04, "Voronoi_volume_A3": 11.6}, "nearest_atom_to_that_site_now_A": 2.18, "S_to_that_A": 2.44, "host_atoms_well_off_their_sites": 3, "over_the_lowest_form_eV": {"r²SCAN": 0.03}}, {"form": "C", "S": {"height_A": 2.38, "neighbours_A": {"Cu": [2.3, 2.31, 2.32, 2.39, 2.41, 2.42, 2.43, 2.45, 2.75]}, "next_atom_beyond_those_A": 3.22, "Voronoi_volume_A3": 11.6, "from_the_nearest_Cu_site_A": 0.21, "Bader_charge_e": -0.79}, "emptiest_Cu_site_before_it_was_emptied": {"height_A": 2.2, "neighbours_A": {"Cu": [2.41, 2.41, 2.45, 2.46, 2.46, 2.47, 2.47, 2.53, 2.53, 2.54, 2.54]}, "next_atom_beyond_those_A": 3.13, "Voronoi_volume_A3": 11.1}, "nearest_atom_to_that_site_now_A": 2.16, "S_to_that_A": 2.43, "host_atoms_well_off_their_sites": 3, "over_the_lowest_form_eV": {"r²SCAN": 0.05}}, {"form": "D", "S": {"height_A": 2.44, "neighbours_A": {"Cu": [2.3, 2.31, 2.33, 2.37, 2.42, 2.45, 2.46, 2.47, 2.72]}, "next_atom_beyond_those_A": 3.11, "Voronoi_volume_A3": 11.7, "from_the_nearest_Cu_site_A": 0.16, "Bader_charge_e": -0.78}, "emptiest_Cu_site_before_it_was_emptied": {"height_A": 2.35, "neighbours_A": {"Cu": [2.41, 2.41, 2.43, 2.43, 2.44, 2.46, 2.46, 2.47, 2.53, 2.53, 2.76]}, "next_atom_beyond_those_A": 3.29, "Voronoi_volume_A3": 11.2}, "nearest_atom_to_that_site_now_A": 2.23, "S_to_that_A": 2.43, "over_the_lowest_form_eV": {"r²SCAN": 0.12}}, {"form": "E", "S": {"height_A": 0.38, "neighbours_A": {"Cu": [2.29, 2.31, 2.36, 2.41, 2.44, 2.44, 2.5, 2.5, 2.7, 2.73]}, "next_atom_beyond_those_A": 3.3, "Voronoi_volume_A3": 11.5, "from_the_nearest_Cu_site_A": 0.15, "Bader_charge_e": -0.79}, "emptiest_Cu_site_before_it_was_emptied": {"height_A": 0.37, "neighbours_A": {"Cu": [2.41, 2.41, 2.42, 2.42, 2.45, 2.46, 2.46, 2.52, 2.52, 2.53, 2.53]}, "next_atom_beyond_those_A": 3.28, "Voronoi_volume_A3": 11.0}, "nearest_atom_to_that_site_now_A": 2.28, "S_to_that_A": 2.38, "over_the_lowest_form_eV": {"r²SCAN": 0.22}}, {"form": "F", "S": {"height_A": 0.47, "neighbours_A": {"Cu": [2.32, 2.36, 2.37, 2.42, 2.43, 2.46, 2.49, 2.51, 2.72, 2.75]}, "next_atom_beyond_those_A": 3.17, "Voronoi_volume_A3": 12.0, "from_the_nearest_Cu_site_A": 0.17, "Bader_charge_e": -0.78}, "emptiest_Cu_site_before_it_was_emptied": {"height_A": 2.35, "neighbours_A": {"Cu": [2.41, 2.41, 2.43, 2.43, 2.44, 2.46, 2.46, 2.47, 2.53, 2.53, 2.76]}, "next_atom_beyond_those_A": 3.29, "Voronoi_volume_A3": 11.2}, "nearest_atom_to_that_site_now_A": 2.27, "S_to_that_A": 2.27, "over_the_lowest_form_eV": {"r²SCAN": 0.24}}, {"form": "G", "S": {"height_A": 2.96, "neighbours_A": {"Cu": [2.35, 2.37, 2.38, 2.39, 2.5, 2.5, 2.51, 2.84, 2.87]}, "next_atom_beyond_those_A": 3.4, "Voronoi_volume_A3": 13.8, "from_the_nearest_Cu_site_A": 0.17, "Bader_charge_e": -0.74}, "emptiest_Cu_site_before_it_was_emptied": {"height_A": 2.79, "neighbours_A": {"Cu": [2.43, 2.44, 2.44, 2.51, 2.51, 2.53, 2.53, 2.56, 2.56, 2.56, 2.56]}, "next_atom_beyond_those_A": 3.5, "Voronoi_volume_A3": 11.7}, "nearest_atom_to_that_site_now_A": 1.29, "S_to_that_A": 2.54, "host_atoms_well_off_their_sites": 1, "over_the_lowest_form_eV": {"r²SCAN": 0.39}}, {"form": "H", "S": {"height_A": 2.54, "neighbours_A": {"Cu": [2.37, 2.38, 2.38, 2.4, 2.44, 2.48, 2.58, 2.74, 2.75, 2.8]}, "next_atom_beyond_those_A": 3.42, "Voronoi_volume_A3": 12.6, "from_the_nearest_Cu_site_A": 1.18, "Bader_charge_e": -0.75}, "emptiest_Cu_site_before_it_was_emptied": {"height_A": 2.35, "neighbours_A": {"Cu": [2.41, 2.41, 2.43, 2.43, 2.44, 2.46, 2.46, 2.47, 2.53, 2.53, 2.76]}, "next_atom_beyond_those_A": 3.29, "Voronoi_volume_A3": 11.2}, "nearest_atom_to_that_site_now_A": 2.19, "S_to_that_A": 2.55, "host_atoms_well_off_their_sites": 2, "over_the_lowest_form_eV": {"r²SCAN": 0.45}}, {"form": "I", "S": {"height_A": 2.52, "neighbours_A": {"Cu": [2.32, 2.36, 2.38, 2.45, 2.5, 2.51, 2.52, 2.53, 2.55, 2.64]}, "next_atom_beyond_those_A": 3.31, "Voronoi_volume_A3": 12.1, "from_the_nearest_Cu_site_A": 0.41, "Bader_charge_e": -0.76}, "emptiest_Cu_site_before_it_was_emptied": {"height_A": 2.79, "neighbours_A": {"Cu": [2.43, 2.44, 2.44, 2.51, 2.51, 2.53, 2.53, 2.56, 2.56, 2.56, 2.56]}, "next_atom_beyond_those_A": 3.5, "Voronoi_volume_A3": 11.7}, "nearest_atom_to_that_site_now_A": 1.29, "S_to_that_A": 2.05, "host_atoms_well_off_their_sites": 2, "over_the_lowest_form_eV": {"r²SCAN": 0.61}}], "main_hops": [{"hop": 1, "between_forms": ["E", "F"], "atoms_that_move_A": [["Cu", 2.13]], "Cu_at_the_top": {"height_A": 1.39, "neighbours_A": {"S": [2.26], "Cu": [2.3, 2.45, 2.46, 2.49, 2.52, 2.67]}, "next_atom_beyond_those_A": 3.02, "Voronoi_volume_A3": 13.5, "Bader_charge_e": 0.16}, "top_over_its_two_ends_eV": {"r²SCAN": [0.38, 0.36]}, "top_over_the_lowest_form_eV": {"r²SCAN": 0.59}}, {"hop": 2, "between_forms": ["E", "E"], "atoms_that_move_A": [["S", 2.23]], "S_at_the_top": {"height_A": 0.12, "neighbours_A": {"Cu": [2.16, 2.22, 2.22, 2.34, 2.37, 2.39]}, "next_atom_beyond_those_A": 3.14, "Voronoi_volume_A3": 13.0, "Bader_charge_e": -0.77}, "top_over_its_two_ends_eV": {"r²SCAN": [0.39, 0.39]}, "top_over_the_lowest_form_eV": {"r²SCAN": 0.61}}, {"hop": 3, "between_forms": ["F", "F"], "atoms_that_move_A": [["Cu", 2.33]], "Cu_at_the_top": {"height_A": 2.08, "neighbours_A": {"S": [2.18], "Cu": [2.33, 2.47, 2.48, 2.48, 2.49, 2.49]}, "next_atom_beyond_those_A": 3.0, "Voronoi_volume_A3": 13.4, "Bader_charge_e": 0.15}, "top_over_its_two_ends_eV": {"r²SCAN": [0.39, 0.39]}, "top_over_the_lowest_form_eV": {"r²SCAN": 0.62}}, {"hop": 4, "between_forms": ["one that isn't listed", "one that isn't listed"], "atoms_that_move_A": [["Cu", 2.21], ["S", 1.14]], "S_at_the_top": {"height_A": 0.44, "neighbours_A": {"Cu": [2.23, 2.25, 2.32, 2.32, 2.41, 2.46, 2.57]}, "next_atom_beyond_those_A": 2.86, "Voronoi_volume_A3": 12.1, "Bader_charge_e": -0.77}, "top_over_the_lowest_form_eV": {"r²SCAN": 0.84}}, {"hop": 5, "between_forms": ["H", "I"], "atoms_that_move_A": [["S", 2.2]], "S_at_the_top": {"height_A": 2.56, "neighbours_A": {"Cu": [2.23, 2.23, 2.31, 2.35, 2.43]}, "next_atom_beyond_those_A": 2.71, "Voronoi_volume_A3": 13.6, "Bader_charge_e": -0.71}, "top_over_its_two_ends_eV": {"r²SCAN": [0.39, 0.23]}, "top_over_the_lowest_form_eV": {"r²SCAN": 0.84}}, {"hop": 6, "between_forms": ["G", "H"], "atoms_that_move_A": [["Cu", 2.65], ["S", 1.22]], "S_at_the_top": {"height_A": 2.56, "neighbours_A": {"Cu": [2.29, 2.33, 2.39, 2.39, 2.47, 2.49, 2.52, 2.81, 2.86]}, "next_atom_beyond_those_A": 3.21, "Voronoi_volume_A3": 12.8, "Bader_charge_e": -0.75}, "top_over_its_two_ends_eV": {"r²SCAN": [0.45, 0.39]}, "top_over_the_lowest_form_eV": {"r²SCAN": 0.84}}, {"hop": 7, "between_forms": ["I", "D"], "atoms_that_move_A": [["Cu", 2.18], ["Cu", 1.41], ["Cu", 1.32]], "Cu_at_the_top": {"height_A": 2.42, "neighbours_A": {"Cu": [2.29, 2.34, 2.46, 2.48, 2.54, 2.59, 2.78]}, "next_atom_beyond_those_A": 2.9, "Voronoi_volume_A3": 14.1, "Bader_charge_e": 0.13}, "top_over_its_two_ends_eV": {"r²SCAN": [0.24, 0.73]}, "top_over_the_lowest_form_eV": {"r²SCAN": 0.85}}], "lowest_route_along_[1-10]": {"hops_in_a_repeat": 4, "repeat_A": {"[1-10]": 2.53, "[11-2]": 0.0}, "highest_hop": 3, "migration_barrier_eV": {"r²SCAN": 0.62, "PBEsol": 0.64, "RPBE": 0.51}}, "lowest_route_along_[11-2]": {"hops_in_a_repeat": 29, "repeat_A": {"[1-10]": 0.0, "[11-2]": 13.14}, "highest_hop": 7, "migration_barrier_eV": {"r²SCAN": 0.85, "PBEsol": 0.84, "RPBE": 0.73}}}, {"defect": "S as an interstitial, or on a site beside an interstitial Cu atom", "searched": {"PET-MAD": {"starts": 264, "forms": 113, "paths": 856}, "r²SCAN": {"forms": 16, "paths": 12, "further_tops_looked_at": 19}}, "forms": [{"form": "A", "S": {"height_A": 2.02, "neighbours_A": {"Cu": [2.17, 2.18, 2.19, 2.27, 2.27, 2.49, 2.57]}, "next_atom_beyond_those_A": 2.87, "Voronoi_volume_A3": 11.0, "from_the_nearest_Cu_site_A": 1.4, "Bader_charge_e": -0.79}, "host_atoms_well_off_their_sites": 1, "over_the_lowest_form_eV": {"r²SCAN": 0.0}}, {"form": "B", "S": {"height_A": 0.06, "neighbours_A": {"Cu": [2.11, 2.19, 2.19, 2.36, 2.39, 2.4, 2.57, 2.6]}, "next_atom_beyond_those_A": 3.01, "Voronoi_volume_A3": 10.8, "from_the_nearest_Cu_site_A": 1.33, "Bader_charge_e": -0.79}, "host_atoms_well_off_their_sites": 1, "over_the_lowest_form_eV": {"r²SCAN": 0.02}}, {"form": "C", "S": {"height_A": 0.36, "neighbours_A": {"Cu": [2.39, 2.42, 2.42, 2.44, 2.46, 2.5, 2.51, 2.56, 2.58, 2.59, 2.66]}, "next_atom_beyond_those_A": 3.43, "Voronoi_volume_A3": 11.5, "from_the_nearest_Cu_site_A": 0.14, "Bader_charge_e": -0.78}, "Cu_atom_farthest_off_a_site": {"height_A": 0.04, "neighbours_A": {"Cu": [2.17, 2.22, 2.34, 2.38, 2.39, 2.41, 2.49, 2.58, 2.6]}, "next_atom_beyond_those_A": 3.1, "Voronoi_volume_A3": 10.9, "from_the_nearest_Cu_site_A": 1.28}, "S_to_that_A": 3.65, "host_atoms_well_off_their_sites": 2, "over_the_lowest_form_eV": {"r²SCAN": 0.86}}], "main_hops": [{"hop": 1, "between_forms": ["A", "A"], "atoms_that_move_A": [["S", 3.05], ["Cu", 0.85], ["Cu", 0.85]], "S_at_the_top": {"height_A": 2.1, "neighbours_A": {"Cu": [2.1, 2.17, 2.29, 2.3, 2.33, 2.34]}, "next_atom_beyond_those_A": 2.88, "Voronoi_volume_A3": 11.0, "Bader_charge_e": -0.77}, "top_over_its_two_ends_eV": {"r²SCAN": [0.19, 0.19]}, "top_over_the_lowest_form_eV": {"r²SCAN": 0.19}}, {"hop": 2, "between_forms": ["B", "C"], "atoms_that_move_A": [["Cu", 2.5], ["Cu", 2.31], ["S", 2.26]], "S_at_the_top": {"height_A": 0.1, "neighbours_A": {"Cu": [2.14, 2.19, 2.19, 2.28, 2.34, 2.37]}, "next_atom_beyond_those_A": 2.63, "Voronoi_volume_A3": 11.2, "Bader_charge_e": -0.77}, "top_over_its_two_ends_eV": {"r²SCAN": [1.66, 0.81]}, "top_over_the_lowest_form_eV": {"r²SCAN": 1.67}}], "lowest_route_along_[1-10]": {"hops_in_a_repeat": 2, "repeat_A": {"[1-10]": 2.53, "[11-2]": 0.0}, "highest_hop": 1, "migration_barrier_eV": {"r²SCAN": 0.19, "PBEsol": 0.16, "RPBE": 0.15}}, "lowest_route_along_[11-2]": {"hops_in_a_repeat": 10, "repeat_A": {"[1-10]": 2.53, "[11-2]": 13.14}, "highest_hop": 2, "migration_barrier_eV": {"r²SCAN": 1.67, "PBEsol": 1.79, "RPBE": 1.47}}}], "result": {"in the perfect crystal": {"carried_in_r²SCAN_by": "S in place of Cu, with one Cu vacancy", "activation_energy_eV": {"r²SCAN": 1.47, "PBEsol": 1.61, "RPBE": 1.28}}, "along [1-10]": {"carried_in_r²SCAN_by": "S as an interstitial, or on a site beside an interstitial Cu atom", "activation_energy_eV": {"r²SCAN": 0.74, "PBEsol": 0.75, "RPBE": 0.59}}, "along [11-2]": {"carried_in_r²SCAN_by": "S in place of Cu, with one Cu vacancy", "activation_energy_eV": {"r²SCAN": 1.22, "PBEsol": 1.32, "RPBE": 1.06}}, "segregation_energy_eV_negative_if_bound": {"r²SCAN": -0.64, "PBEsol": -0.59, "RPBE": -0.54}, "easiest_top_over_the_lowest_state_in_the_perfect_crystal_eV": {"r²SCAN": 0.09, "PBEsol": 0.16, "RPBE": 0.06}, "easiest_direction_less_the_perfect_crystal_eV": {"r²SCAN": -0.74, "PBEsol": -0.86, "RPBE": -0.69}, "agreement": "The methods agree on the sign. In r²SCAN, PBEsol and RPBE the activation energy is lower along the boundary. They span 0.17 eV, or 20% of the largest.", "with_the_segregation_energy_counted": {"about": "That difference plus the segregation energy is the change in the activation energy of the flux of S, while it's dilute and in equilibrium with the perfect crystal. A strongly bound one soon fills its sites, and then gains less.", "easiest_direction_less_the_perfect_crystal_eV": {"r²SCAN": -1.38, "PBEsol": -1.45, "RPBE": -1.22}, "agreement": "The methods agree on the sign. In r²SCAN, PBEsol and RPBE that flux has a lower activation energy along the boundary. They span 0.23 eV, or 16% of the largest."}, "log10_rates": {"about": "The common logarithm of (kT/h) exp(−E/kT), per second, with that activation energy as E. The prefactor is assumed, and entropies and correlation are left out, so it may be off by a few powers of ten.", "at_100_C": {"easiest direction": {"r²SCAN": 2.9, "PBEsol": 2.8, "RPBE": 4.9, "spread": 2.1}, "perfect crystal": {"r²SCAN": -7.0, "PBEsol": -8.9, "RPBE": -4.4, "spread": 4.5}}, "at_400_C": {"easiest direction": {"r²SCAN": 7.6, "PBEsol": 7.5, "RPBE": 8.7, "spread": 1.2}, "perfect crystal": {"r²SCAN": 2.1, "PBEsol": 1.1, "RPBE": 3.6, "spread": 2.5}}}}, "structures": {"of": "S as an interstitial, or on a site beside an interstitial Cu atom, at the boundary, relaxed in r²SCAN", "cell_A": [[7.5851, 0.0, 0.0], [0.0, 13.1378, 0.0], [0.0, 6.1468, 25.0538]], "boundary_at_z_A": 12.53, "symbols": "Cu Cu Cu Cu Cu Cu Cu Cu Cu Cu Cu Cu Cu Cu Cu Cu Cu Cu Cu Cu Cu Cu Cu Cu Cu Cu Cu Cu Cu Cu Cu Cu Cu Cu Cu Cu Cu Cu Cu Cu Cu Cu Cu Cu Cu Cu Cu Cu Cu Cu Cu Cu Cu Cu Cu Cu Cu Cu Cu Cu Cu Cu Cu Cu Cu Cu Cu Cu Cu Cu Cu Cu Cu Cu Cu Cu Cu Cu Cu Cu Cu Cu Cu Cu Cu Cu Cu Cu Cu Cu Cu Cu Cu Cu Cu Cu Cu Cu Cu Cu Cu Cu Cu Cu Cu Cu Cu Cu Cu Cu Cu Cu Cu Cu Cu Cu Cu Cu Cu Cu Cu Cu Cu Cu Cu Cu Cu Cu Cu Cu Cu Cu Cu Cu Cu Cu Cu Cu Cu Cu Cu Cu Cu Cu Cu Cu Cu Cu Cu Cu Cu Cu Cu Cu Cu Cu Cu Cu Cu Cu Cu Cu Cu Cu Cu Cu Cu Cu Cu Cu Cu Cu Cu Cu Cu Cu Cu Cu Cu Cu Cu Cu Cu Cu Cu Cu Cu Cu Cu Cu Cu Cu Cu Cu Cu Cu Cu Cu Cu Cu Cu Cu Cu Cu Cu Cu Cu Cu Cu Cu Cu Cu Cu Cu Cu Cu S", "lowest_form_A": [[1.9, 10.55, 0.31], [0.63, 3.9, 0.61], [0.63, 8.4, 0.72], [0.63, 12.74, 0.75], [1.9, 6.12, 0.78], [1.9, 1.79, 0.84], [0.63, 15.67, 23.06], [1.9, 9.43, 23.23], [0.63, 18.06, 23.55], [0.63, 11.55, 23.76], [1.9, 13.73, 23.87], [0.63, 7.41, 23.9], [4.42, 10.55, 0.31], [3.16, 3.9, 0.61], [3.16, 8.4, 0.72], [3.16, 12.74, 0.75], [4.42, 6.12, 0.78], [4.42, 1.79, 0.84], [3.16, 15.67, 23.06], [4.42, 9.43, 23.23], [3.16, 18.06, 23.55], [3.16, 11.55, 23.76], [4.42, 13.73, 23.87], [3.16, 7.41, 23.9], [6.95, 10.55, 0.31], [5.69, 3.9, 0.61], [5.69, 8.4, 0.72], [5.69, 12.74, 0.75], [6.95, 6.12, 0.78], [6.95, 1.79, 0.84], [5.69, 15.67, 23.06], [6.95, 9.43, 23.23], [5.69, 18.06, 23.55], [5.69, 11.55, 23.76], [6.95, 13.73, 23.87], [5.69, 7.41, 23.9], [0.64, 9.9, 2.63], [1.9, 12.02, 2.74], [1.91, 7.67, 2.75], [1.9, 3.29, 2.77], [0.64, 5.45, 2.77], [0.64, 1.07, 2.84], [1.92, 9.15, 4.75], [0.65, 11.31, 4.8], [0.66, 6.96, 4.78], [1.91, 13.49, 4.85], [0.65, 2.56, 4.85], [1.91, 4.75, 4.81], [0.66, 8.43, 6.82], [1.92, 10.58, 6.87], [0.66, 12.77, 6.91], [1.92, 6.24, 6.83], [1.92, 1.82, 6.89], [0.67, 4.02, 6.88], [1.93, 12.04, 8.95], [1.92, 7.71, 8.89], [0.66, 9.86, 8.95], [0.66, 5.5, 8.86], [0.68, 14.25, 9.02], [1.93, 3.27, 8.96], [0.69, 11.29, 10.97], [0.65, 6.98, 10.92], [2.0, 13.54, 11.06], [1.87, 4.78, 10.86], [1.94, 9.16, 11.11], [0.61, 15.73, 11.42], [1.92, 11.85, 12.97], [0.64, 5.39, 12.86], [1.9, 7.61, 13.0], [1.82, 14.34, 13.37], [0.65, 9.76, 13.47], [1.85, 3.63, 14.1], [0.63, 12.71, 14.84], [1.89, 6.04, 14.87], [0.61, 15.09, 15.45], [1.9, 8.44, 15.29], [1.9, 10.82, 15.74], [0.61, 4.33, 16.12], [1.89, 13.4, 16.82], [0.63, 6.84, 16.83], [0.63, 9.23, 17.33], [1.89, 15.81, 17.47], [0.62, 11.59, 17.89], [1.89, 5.13, 18.11], [0.63, 14.14, 18.85], [1.9, 7.6, 18.88], [0.63, 16.58, 19.48], [1.89, 9.95, 19.42], [1.89, 12.34, 19.94], [0.63, 5.85, 20.11], [1.89, 14.94, 20.88], [0.63, 8.36, 21.02], [0.62, 10.74, 21.45], [1.89, 17.28, 21.53], [0.63, 13.14, 21.89], [1.9, 6.54, 22.07], [3.17, 9.9, 2.62], [4.43, 12.02, 2.74], [4.43, 7.67, 2.75], [4.44, 3.29, 2.76], [3.17, 5.44, 2.78], [3.17, 1.06, 2.83], [4.45, 9.15, 4.74], [3.18, 11.3, 4.79], [3.18, 6.95, 4.78], [4.44, 13.48, 4.84], [3.18, 2.55, 4.82], [4.45, 4.75, 4.81], [3.19, 8.41, 6.82], [4.45, 10.58, 6.86], [3.19, 12.74, 6.87], [4.45, 6.23, 6.83], [4.47, 1.81, 6.83], [3.17, 4.03, 6.82], [4.47, 12.0, 8.94], [4.45, 7.7, 8.89], [3.19, 9.84, 8.95], [3.17, 5.52, 8.84], [3.18, 14.16, 8.85], [4.52, 3.38, 8.71], [3.2, 11.27, 10.97], [3.18, 6.96, 10.91], [4.61, 13.3, 11.12], [4.43, 4.74, 10.84], [4.46, 9.14, 11.1], [2.98, 16.11, 12.15], [4.45, 11.78, 13.01], [3.15, 5.41, 12.86], [4.43, 7.6, 12.99], [4.39, 14.32, 13.39], [3.17, 9.74, 13.48], [4.43, 3.62, 14.06], [3.16, 12.72, 14.84], [4.42, 6.03, 14.86], [3.14, 15.1, 15.42], [4.44, 8.44, 15.29], [4.42, 10.82, 15.73], [3.16, 4.35, 16.13], [4.42, 13.4, 16.82], [3.16, 6.84, 16.83], [3.16, 9.23, 17.33], [4.42, 15.81, 17.47], [3.15, 11.59, 17.9], [4.42, 5.13, 18.11], [3.16, 14.14, 18.85], [4.43, 7.59, 18.88], [3.16, 16.58, 19.48], [4.42, 9.95, 19.42], [4.42, 12.34, 19.94], [3.16, 5.85, 20.11], [4.42, 14.94, 20.89], [3.16, 8.36, 21.02], [3.15, 10.74, 21.46], [4.42, 17.28, 21.54], [3.16, 13.14, 21.89], [4.42, 6.54, 22.07], [5.7, 9.9, 2.62], [6.96, 12.02, 2.75], [6.96, 7.68, 2.75], [6.97, 3.29, 2.77], [5.7, 5.45, 2.78], [5.7, 1.06, 2.83], [6.97, 9.16, 4.75], [5.71, 11.31, 4.8], [5.71, 6.95, 4.78], [6.97, 13.49, 4.87], [5.72, 2.55, 4.81], [6.99, 4.76, 4.81], [5.72, 8.42, 6.82], [6.98, 10.59, 6.88], [5.71, 12.77, 6.9], [6.99, 6.25, 6.83], [6.98, 1.83, 6.92], [5.77, 4.04, 6.81], [6.98, 12.05, 8.96], [6.99, 7.71, 8.89], [5.72, 9.83, 8.94], [5.74, 5.52, 8.85], [5.76, 14.22, 8.96], [7.04, 3.26, 8.98], [5.76, 11.22, 10.98], [5.71, 6.95, 10.91], [7.09, 13.5, 11.06], [6.98, 4.76, 10.87], [7.01, 9.15, 11.11], [5.77, 15.99, 11.98], [6.97, 11.84, 12.98], [5.68, 5.38, 12.84], [6.96, 7.59, 12.99], [6.95, 14.32, 13.35], [5.71, 9.73, 13.47], [6.96, 3.59, 13.99], [5.7, 12.72, 14.84], [6.95, 6.02, 14.85], [5.68, 15.09, 15.42], [6.97, 8.43, 15.29], [6.95, 10.81, 15.74], [5.69, 4.33, 16.11], [6.94, 13.4, 16.83], [5.7, 6.84, 16.82], [5.69, 9.22, 17.33], [6.94, 15.81, 17.48], [5.68, 11.58, 17.9], [6.95, 5.12, 18.11], [5.68, 14.14, 18.85], [6.95, 7.59, 18.88], [5.68, 16.58, 19.48], [6.95, 9.95, 19.42], [6.94, 12.34, 19.94], [5.69, 5.85, 20.11], [6.95, 14.94, 20.88], [5.69, 8.36, 21.02], [5.68, 10.74, 21.46], [6.95, 17.28, 21.53], [5.69, 13.14, 21.89], [6.95, 6.54, 22.07], [4.16, 2.21, 10.51]], "top_of_the_easiest_route_A": [[1.9, 10.55, 0.31], [0.63, 3.9, 0.61], [0.63, 8.4, 0.72], [0.63, 12.74, 0.75], [1.9, 6.12, 0.78], [1.9, 1.79, 0.84], [0.63, 15.67, 23.06], [1.9, 9.43, 23.23], [0.63, 18.06, 23.55], [0.63, 11.55, 23.76], [1.9, 13.73, 23.87], [0.63, 7.41, 23.9], [4.42, 10.55, 0.31], [3.16, 3.9, 0.61], [3.16, 8.4, 0.72], [3.16, 12.74, 0.75], [4.42, 6.12, 0.78], [4.42, 1.79, 0.84], [3.16, 15.67, 23.06], [4.42, 9.43, 23.23], [3.16, 18.06, 23.55], [3.16, 11.55, 23.76], [4.42, 13.73, 23.87], [3.16, 7.41, 23.9], [6.95, 10.55, 0.31], [5.69, 3.9, 0.61], [5.69, 8.4, 0.72], [5.69, 12.74, 0.75], [6.95, 6.12, 0.78], [6.95, 1.79, 0.84], [5.69, 15.67, 23.06], [6.95, 9.43, 23.23], [5.69, 18.06, 23.55], [5.69, 11.55, 23.76], [6.95, 13.73, 23.87], [5.69, 7.41, 23.9], [0.63, 9.88, 2.63], [1.9, 12.01, 2.75], [1.9, 7.66, 2.75], [1.9, 3.29, 2.77], [0.64, 5.44, 2.78], [0.64, 1.06, 2.82], [1.9, 9.13, 4.75], [0.63, 11.29, 4.79], [0.64, 6.93, 4.79], [1.9, 13.48, 4.85], [0.65, 2.54, 4.82], [1.9, 4.73, 4.84], [0.64, 8.39, 6.83], [1.9, 10.56, 6.87], [0.63, 12.75, 6.87], [1.9, 6.21, 6.85], [1.9, 1.82, 6.91], [0.65, 4.0, 6.9], [1.91, 12.04, 8.91], [1.91, 7.68, 8.9], [0.65, 9.82, 8.96], [0.65, 5.48, 8.88], [0.66, 14.2, 8.93], [1.91, 3.2, 9.08], [0.65, 11.35, 10.92], [0.65, 7.02, 10.93], [1.91, 13.61, 11.0], [1.91, 4.77, 10.91], [1.91, 9.23, 11.16], [0.66, 15.85, 11.66], [1.91, 11.86, 12.93], [0.62, 5.44, 12.86], [1.9, 7.64, 13.01], [1.91, 14.34, 13.31], [0.64, 9.81, 13.52], [1.9, 3.59, 13.89], [0.65, 12.73, 14.8], [1.9, 6.03, 14.86], [0.66, 15.11, 15.42], [1.9, 8.45, 15.31], [1.9, 10.84, 15.75], [0.66, 4.36, 16.13], [1.9, 13.41, 16.81], [0.65, 6.86, 16.84], [0.64, 9.25, 17.35], [1.9, 15.82, 17.48], [0.63, 11.61, 17.9], [1.9, 5.14, 18.13], [0.63, 14.14, 18.83], [1.9, 7.61, 18.89], [0.63, 16.58, 19.48], [1.9, 9.97, 19.43], [1.9, 12.36, 19.94], [0.63, 5.86, 20.12], [1.9, 14.95, 20.88], [0.63, 8.38, 21.03], [0.63, 10.76, 21.46], [1.9, 17.28, 21.53], [0.64, 13.15, 21.9], [1.9, 6.54, 22.07], [3.16, 9.88, 2.63], [4.42, 12.0, 2.73], [4.42, 7.66, 2.75], [4.42, 3.28, 2.77], [3.16, 5.44, 2.78], [3.16, 1.06, 2.83], [4.43, 9.12, 4.74], [3.16, 11.29, 4.79], [3.16, 6.93, 4.79], [4.42, 13.46, 4.81], [3.16, 2.55, 4.83], [4.42, 4.73, 4.83], [3.16, 8.39, 6.83], [4.43, 10.53, 6.85], [3.17, 12.74, 6.86], [4.42, 6.2, 6.84], [4.42, 1.8, 6.83], [3.15, 4.0, 6.9], [4.42, 11.97, 8.88], [4.43, 7.69, 8.9], [3.16, 9.82, 8.96], [3.16, 5.48, 8.88], [3.16, 14.2, 8.92], [4.38, 3.28, 8.9], [3.17, 11.35, 10.92], [3.16, 7.02, 10.93], [4.39, 13.5, 11.02], [4.42, 4.81, 10.89], [4.43, 9.22, 11.13], [3.15, 15.85, 11.67], [4.43, 11.87, 12.93], [3.18, 5.44, 12.86], [4.43, 7.67, 13.01], [4.4, 14.37, 13.36], [3.17, 9.81, 13.52], [4.36, 3.68, 14.12], [3.16, 12.73, 14.8], [4.42, 6.09, 14.89], [3.15, 15.11, 15.42], [4.43, 8.48, 15.32], [4.43, 10.86, 15.76], [3.14, 4.36, 16.13], [4.43, 13.42, 16.79], [3.16, 6.86, 16.84], [3.16, 9.25, 17.35], [4.43, 15.82, 17.45], [3.17, 11.61, 17.9], [4.42, 5.14, 18.12], [3.17, 14.15, 18.83], [4.43, 7.61, 18.89], [3.17, 16.59, 19.48], [4.43, 9.97, 19.43], [4.43, 12.36, 19.95], [3.16, 5.86, 20.12], [4.43, 14.95, 20.88], [3.16, 8.38, 21.03], [3.16, 10.75, 21.46], [4.43, 17.28, 21.53], [3.16, 13.15, 21.9], [4.42, 6.54, 22.07], [5.69, 9.88, 2.62], [6.96, 12.0, 2.73], [6.96, 7.66, 2.75], [6.96, 3.28, 2.77], [5.69, 5.43, 2.78], [5.69, 1.06, 2.82], [6.96, 9.12, 4.74], [5.69, 11.26, 4.75], [5.69, 6.92, 4.79], [6.96, 13.46, 4.81], [5.69, 2.54, 4.81], [6.96, 4.73, 4.83], [5.7, 8.38, 6.83], [6.96, 10.53, 6.85], [5.7, 12.67, 6.78], [6.96, 6.2, 6.84], [6.98, 1.8, 6.83], [5.7, 4.0, 6.86], [6.98, 11.97, 8.89], [6.97, 7.69, 8.9], [5.7, 9.81, 8.95], [5.7, 5.51, 8.86], [5.7, 14.02, 8.7], [7.02, 3.28, 8.9], [5.7, 11.33, 10.92], [5.7, 7.02, 10.93], [7.01, 13.5, 11.02], [6.98, 4.82, 10.88], [6.97, 9.22, 11.13], [5.7, 16.25, 12.32], [6.96, 11.87, 12.93], [5.7, 5.5, 12.9], [6.96, 7.67, 13.02], [7.0, 14.37, 13.36], [5.7, 9.82, 13.52], [7.03, 3.69, 14.13], [5.7, 12.74, 14.79], [6.97, 6.09, 14.89], [5.7, 15.13, 15.39], [6.96, 8.48, 15.32], [6.96, 10.86, 15.76], [5.69, 4.38, 16.13], [6.96, 13.42, 16.79], [5.7, 6.87, 16.85], [5.69, 9.26, 17.35], [6.96, 15.82, 17.45], [5.69, 11.62, 17.91], [6.96, 5.14, 18.11], [5.69, 14.15, 18.83], [6.96, 7.61, 18.89], [5.69, 16.58, 19.47], [6.95, 9.97, 19.43], [6.95, 12.36, 19.95], [5.69, 5.86, 20.11], [6.96, 14.95, 20.88], [5.69, 8.37, 21.02], [5.69, 10.75, 21.46], [6.95, 17.28, 21.53], [5.69, 13.15, 21.9], [6.95, 6.54, 22.07], [5.69, 2.19, 10.43]]}, "notes_on_the_results": {"doubts": ["For S as an interstitial, or on a site beside an interstitial Cu atom, at the boundary: in this narrow cell it can travel through its periodic image, by a closed row of displaced atoms or by leaving a part of itself behind, which is no lone defect's route. Such forms, and the hops whose proposed paths do so, were set aside, though one such form lies 0.20 eV lower in r²SCAN, at the relaxations' settings. ", "For S as an interstitial, or on a site beside an interstitial Cu atom, at the boundary: its highest hop along [11-2] moves 3 atoms at once, by 7.1 Å in all, in a cell only 7.6 Å wide, so its barrier may depend on that width."]}, "run_times": ["search for forms and paths on the learned potential PET-MAD, 36 runs (107 to 217 atoms): 2 to 5,277 s each on 8 vCPUs (AMD EPYC, Intel Xeon).", "search for forms and paths on the learned potential PET-MAD, 3 runs (215 to 217 atoms): 5,745 to 11,423 s each on 16 vCPUs (AMD EPYC, Intel Xeon).", "force constants on the learned potential PET-MAD, from which DFT's optimiser starts, 39 runs (215 to 217 atoms): 70 to 609 s each on 8 vCPUs (AMD EPYC, Intel Xeon).", "r²SCAN relaxations of forms, paths and saddles in the DFT code, 53 runs (215 to 217 atoms): 9 to 144 s each on one H100.", "r²SCAN single point, with a search for lower electronic states, in the DFT code, 23 runs (107 to 217 atoms): 41 to 91 s each on one H100.", "PBEsol stresses of the perfect crystal, for its lattice, in the DFT code (1 atoms): 4 s on 16 vCPUs (AMD EPYC).", "PBEsol single point, with a search for lower electronic states, in the DFT code, 11 runs (215 to 217 atoms): 27 to 29 s each on one H100.", "RPBE stresses of the perfect crystal, for its lattice, in the DFT code (1 atoms): 5 s on 16 vCPUs (AMD EPYC).", "RPBE single point, with a search for lower electronic states, in the DFT code, 11 runs (215 to 217 atoms): 29 to 32 s each on one H100.", "r²SCAN single point, with a search for lower electronic states, in the DFT code, 4 runs (107 to 216 atoms): 30 to 69 s each on one H200.", "PBEsol single point, with a search for lower electronic states, in the DFT code (216 atoms): 28 s on one H200.", "RPBE single point, with a search for lower electronic states, in the DFT code (216 atoms): 29 s on one H200.", "r²SCAN relaxations of forms, paths and saddles in the DFT code, 4 runs (107 to 108 atoms): 102 to 197 s each on 8 vCPUs (AMD EPYC).", "PBEsol single point, with a search for lower electronic states, in the DFT code, 4 runs (107 to 108 atoms): 311 to 346 s each on 8 vCPUs (AMD EPYC).", "RPBE single point, with a search for lower electronic states, in the DFT code, 4 runs (107 to 108 atoms): 335 to 354 s each on 8 vCPUs (AMD EPYC).", "r²SCAN single point, with a search for lower electronic states, in the DFT code (108 atoms): 371 s on 16 vCPUs (AMD EPYC)."]}